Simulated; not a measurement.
{"formula": "MgRhPdSb", "space_group": "F-43m", "property": "Mössbauer parameters", "of": {"nucleus": "121Sb"}, "method": {"name": "r²SCAN", "program": "dft", "known_error": "In our tests its isomer shifts missed 16 measured ones by 0.5 mm/s on average, and its quadrupole couplings missed 83 measured ones of various elements, three of them Sb's, by 10% in the median."}, "notes": ["The parameters are for atoms at rest. Velocities are for the γ ray of 37.13 keV.", "The isomer shift is against InSb, from the density at the nucleus by a straight line that is fitted to the measured shifts of 16 sites. In our tests that line put InSb itself at +0.47 mm/s, and not at zero. How well it ranks similar crystals hasn't been tested.", "The values leave out spin–orbit coupling."], "structure": {"cell": {"a": 6.395}, "sites": [["Mg", "4a", 0, 0, 0], ["Rh", "4c", 0.25, 0.25, 0.25], ["Pd", "4d", 0.75, 0.75, 0.75], ["Sb", "4b", 0.5, 0.5, 0.5]], "relaxed_in": "r²SCAN", "starting_structure": "a calculated one from the Alexandria database"}, "values": {"sites": {"Sb": {"isomer_shift_mm_per_s": 2.45, "quadrupole_coupling_mm_per_s": 0}}}, "ground_state": {"method": "r²SCAN", "program": "dft", "energy_above_hull_meV_per_atom": 109, "magnetic_order": "none"}, "notes_on_the_results": {"notes": ["By Löwdin's projections, Sb's valence shell holds 1.57 s and 3.68 p electrons. These counts move charge from anions to cations, so they compare only between sites with like neighbours, and to about 0.03 electron. In a few test crystals an s electron was worth about −19 mm/s of shift, and a p electron +1."]}, "run_times": {"this_property": ["r²SCAN single point with electric field gradients, 2 runs (4 atoms): 15 s (18×18×18 k-mesh) and 54 s (25×25×25 k-mesh) on 4 vCPUs.", "r²SCAN single point (4 atoms, 15×15×15 k-mesh): 11 s on 4 vCPUs (AMD EPYC).", "Together these used 5.3 vCPU-minutes."]}}